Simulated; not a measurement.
{"formula": "KIn2PuI6", "space_group": "R3", "property": "magnetic ordering temperature, exchange couplings and magnons", "method": {"name": "r²SCAN+U (U = 1 eV on Pu) fit to collinear orders' energies, with a classical Monte Carlo", "program": "The DFT code and UppASD 6.0.2", "known_error": "Our tests had too few crystals with such spins to give its error."}, "notes": ["These values belong to the calculated collinear order, which may well not be the real one, and another order would have others.", "The couplings are from the energies of collinear orders, with the relaxed crystal held. 10 runs were made, in cells of up to 40 atoms. The k-meshes have 6 to 16 points. The order's distortion, which is averaged out of the structure, is left out of these runs too. It lowers the calculated order, so the model can understate that order's stability and its ordering temperature.", "The remaining notes are on the crystal's structure and ground state.", "r²SCAN+U can choose the wrong magnetic order, or give one to a crystal that really has none."], "caution": "Some of these results are doubtful; see the notes after them.", "values": {"curie_temperature_K": null}, "structure": {"cell": {"a": 8.652, "c": 22.174}, "sites": [["K", "3a", 0, 0, 0], ["In", "3a", 0, 0, 0.1977], ["In", "3a", 0, 0, 0.7086], ["Pu", "3a", 0, 0, 0.5103], ["I", "9b", 0.0568, 0.3444, 0.1012], ["I", "9b", 0.0512, 0.6667, 0.2659]], "relaxed_in": "r²SCAN+U (U = 1 eV on Pu)", "starting_structure": "a calculated one from the Alexandria database"}, "ground_state": {"method": "r²SCAN+U", "program": "dft", "energy_above_hull_meV_per_atom": 29, "magnetic_order": "ferromagnetic", "kind_of_order_is_decided_in_this_method": false}, "notes_on_the_results": {"notes": ["The fit is too poor for any of the figures below to be given as a value. Such a misfit comes from couplings of more than two spins, from orbitals that are filled differently in different orders, or from longer couplings than could be fitted.", "They are fitted to E = −Σ J e·e over pairs of unit vectors, so a positive J favours parallel spins. There are 2 couplings, out to 8.9 Å, which take in those of longer bonds. Of the couplings, 1 is too small to tell from none, and taken as none. The fit misses the energies by 0.01 meV per spin, where those energies span 0.06 meV per spin. The spins are Pu 5.0 μB, by the orders' net moments. Spin–orbit coupling is left out, and the functional describes the f moments of Pu badly, so what follows may be far from the truth.", "No coupling reaches 0.01 meV, so its spins are as good as free, and there are no values.", "The remaining notes are on the crystal's structure and ground state.", "The ground state's moments on plutonium are the spins alone, without the orbital moments that spin–orbit coupling brings. The real moments on plutonium, and their order, may be quite different, or they may vanish.", "The magnetic order is undecided, since the lowest states are too close to rank with confidence. The spins lie 8.6 Å or more apart and hardly couple, so they would be paramagnetic at all but the lowest temperatures.", "An order of the f orbitals shifts atoms by up to 0.03 Å, which is averaged out in the structure that is given."]}, "run_times": {"this_property": ["r²SCAN+U single point, 8 runs (spin-polarised): from 61 s (20 atoms, 12 k-points) to 7.6 min (40 atoms, 6 k-points) on 16 vCPUs, summing to 27 min.", "r²SCAN+U single point, 2 runs (20 atoms, 16 k-points, spin-polarised): 8.9 to 16 min each on 4 vCPUs (Intel Xeon).", "Together these used 8.8 vCPU-hours."]}}